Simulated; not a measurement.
{"film": "amorphous SiO₂ of ordinary density, built by bond switching", "gas": "Ar", "method": "Plane-wave PAW DFT in VASP 6.6.1, at Γ, in fixed periodic cells with one neutral molecule or atom of the gas. The learned potential PET-MAD-S 1.6, with D3, proposed the sites and paths, and chose the optimiser's steps. Any structure here was then relaxed on r²SCAN+rVV10's own forces, with a cutoff of 400 eV and VASP's standard PAW datasets for most non-metals. Those settings also gave the vibrations, and leave multiple bonds such as N₂'s about 1% too long. Energies are single points at those structures, with more accurate datasets and a cutoff of 600 eV, in r²SCAN+rVV10, rev-vdW-DF2, PBE0-D3(BJ) and r²SCAN. The last lacks long-range dispersion, and any of them may prefer another site or path than the first's. Spin is assumed to be absent. Energies have no zero-point or thermal term, unless they say so.", "cells": "The film is modelled by 5 periodic cells, with no surface, which were chosen from 12 for a low energy and a wide gap. Each was built from chosen groups, with no dangling bond, by Wooten, Winer and Weaire's bond switching on our own rough springs, at a chosen 2.2 g/cm³, so its chemistry is assumed, and a deposited film has more defects. The learned potential PET-MAD-S 1.6 then relaxed each, with or without a brief anneal, and kept whichever of 50 or more local disturbances lowered it, and r²SCAN+rVV10 relaxed it to zero stress. This case tried 5 of them, with their atoms relaxed again in VASP.", "check_against_measurements": "This case is in a set that passed. r²SCAN+rVV10's medians, with zero-point energy, were compared with measurements by marks that were set beforehand. For He, Ne, H₂, O₂, Ar and N₂ in plain, melt-quenched amorphous SiO₂ they're 0.07 eV from silica glass's heats of solution on average, and five bind too strongly. That passes the mark of 0.1 eV, but is 64% of their mean size, so it shows little more than that they're small. SiO₂ of ordinary density that was built by bond switching does the same.", "known_errors": "These are in r²SCAN+rVV10, with percentages of the values' mean size. A case's cells scatter by 0.12 eV (33%) on average, as a standard deviation, so a median of five is itself rough. In cells of 22 films, nearly all of light elements, eight k-points, relaxing at the final settings, or single points in a second code (our DFT code) each moved the value by at most 0.006 eV (under 2%) on average, as did eight copies of the cell with one molecule, in the learned potential. A harder search from another seed found a site more than 0.05 eV lower in 1 of 30 cells, by 0.38 eV (57% of that one).", "film_alone": {"atoms_in_a_cell": {"Si": 36, "O": 72}, "density_g_per_cm3": 2.24, "median_gap_at_Γ_eV": {"r²SCAN+rVV10": 6.28, "rev-vdW-DF2": 5.5, "PBE0-D3(BJ)": 8.31, "r²SCAN": 6.41}}, "definitions": "A cell's energy of solution is that of moving one molecule or atom from the vacuum to the lowest site found in that cell, and is negative where it binds. The gas has to stay whole, with no new covalent bond, though it may bind to a metal's ion, and H₂O, NH₃, HF and H₂ to any cation. The potential relaxed it from dozens of starts in each cell, and r²SCAN+rVV10 from the lowest few of those. A real film also has rare sites that cells so small lack, which could hold the first of a gas more tightly. The gas's vibrations are harmonic, with the film held. One whose force constant is negative or under 0.05 eV/Å² is listed as soft, and is raised to that wherever it's used. The film's strain energy is that of its atoms as they stand, with the gas taken away, minus the relaxed film's. Two of the film's atoms count as bonded up to 0.33 Å beyond their covalent radii's sum, but not a metal to a metal, Si or Ge, nor two cations that only share an edge. A bond is listed as broken or made only if their distance also changes by more than 0.5 Å.", "cells_with_a_value": 5, "median_energy_of_solution_eV": {"r²SCAN+rVV10": -0.26, "rev-vdW-DF2": -0.22, "PBE0-D3(BJ)": -0.23, "r²SCAN": -0.07}, "methods_with_dispersion_agree": {"on_the_sign": true, "spread_eV": 0.04, "as_a_percent_of_r²SCAN+rVV10's": 15}, "r²SCAN+rVV10's_median_with_the_gas's_zero-point_energy_eV": -0.25, "by_cell": {"cell 1": {"energy_above_the_free_gas_eV": {"r²SCAN+rVV10": -0.25, "rev-vdW-DF2": -0.23, "PBE0-D3(BJ)": -0.23, "r²SCAN": -0.07}, "r²SCAN+rVV10": {"zero-point_energy_above_the_free_gas's_eV": 0.01, "gas's_wavenumbers_per_cm": ["soft", 40, 80], "nearest_contacts_Å": "Ar···O 3.22, Ar···O 3.32, Ar···O 3.34, Ar···O 3.46, Ar···O 3.54, Ar···O 3.54", "gas's_Bader_charge": 0.0, "from_its_centre_to_the_untouched_film's_nearest_atom_Å": 3.2, "film's_largest_move_Å": "O 0.03", "film's_strain_energy_eV": 0.0, "film's_bonds_changed": "none", "film's_atoms_within_4_Å_of_that_centre": "O 1.87 -1.89 1.81; O -2.64 1.97 -0.40; O -1.30 1.69 -2.57; O 0.81 -2.69 -2.01; O 2.52 2.27 1.03; O -0.34 -1.35 3.26; O 0.25 2.89 2.18; O -2.39 -0.78 -2.63; Si -2.02 2.80 -1.64; Si 1.79 2.48 2.48; O 3.00 -2.54 -0.42; Si 0.96 -2.31 3.08; O -2.85 -0.56 2.74"}}, "cell 2": {"energy_above_the_free_gas_eV": {"r²SCAN+rVV10": -0.27, "rev-vdW-DF2": -0.25, "PBE0-D3(BJ)": -0.25, "r²SCAN": -0.08}, "r²SCAN+rVV10": {"zero-point_energy_above_the_free_gas's_eV": 0.01, "gas's_wavenumbers_per_cm": ["soft", 20, 70], "nearest_contacts_Å": "Ar···O 3.27, Ar···O 3.30, Ar···O 3.59, Ar···O 3.64, Ar···O 3.67, Ar···O 3.67", "gas's_Bader_charge": 0.0, "from_its_centre_to_the_untouched_film's_nearest_atom_Å": 3.25, "film's_largest_move_Å": "O 0.02", "film's_strain_energy_eV": 0.0, "film's_bonds_changed": "none", "film's_atoms_within_4_Å_of_that_centre": "O 2.26 -2.09 -1.11; O -2.77 1.53 0.94; O -0.42 -1.87 3.03; O 3.29 0.36 -1.50; O -1.13 -2.84 -2.03; O 2.60 2.58 -0.16; O -0.17 -1.00 -3.63; O 3.09 1.10 1.88; O 1.71 2.07 -2.68; Si 2.93 1.94 -1.61; O 1.49 -0.07 3.57"}}, "cell 3": {"energy_above_the_free_gas_eV": {"r²SCAN+rVV10": -0.18, "rev-vdW-DF2": -0.11, "PBE0-D3(BJ)": -0.12, "r²SCAN": 0.03}, "r²SCAN+rVV10": {"zero-point_energy_above_the_free_gas's_eV": 0.01, "gas's_wavenumbers_per_cm": [50, 60, 120], "nearest_contacts_Å": "Ar···O 2.98, Ar···O 3.09, Ar···O 3.17, Ar···O 3.31, Ar···O 3.39, Ar···O 3.41", "gas's_Bader_charge": 0.0, "from_its_centre_to_the_untouched_film's_nearest_atom_Å": 2.89, "film's_largest_move_Å": "O 0.11", "film's_strain_energy_eV": 0.02, "film's_bonds_changed": "none", "film's_atoms_within_4_Å_of_that_centre": "O -1.88 1.25 1.94; O 0.56 -1.00 -2.87; O 3.07 -0.76 -0.09; O 2.54 1.50 -1.51; O -2.91 -1.14 1.31; O 1.78 -2.77 0.90; O -0.87 1.26 -3.08; O -0.90 -3.32 0.36; Si -3.20 0.45 1.45; Si 3.45 0.75 -0.36; O 0.85 -3.20 -1.50; Si 0.68 -3.59 0.06; O -2.18 2.75 -1.36; Si 0.19 -2.56 -2.82; Si 0.14 0.25 -3.81; O -3.67 1.11 0.06; O 3.32 1.66 0.98; Si 3.28 -2.18 0.66"}}, "cell 4": {"energy_above_the_free_gas_eV": {"r²SCAN+rVV10": -0.26, "rev-vdW-DF2": -0.21, "PBE0-D3(BJ)": -0.19, "r²SCAN": -0.04}, "r²SCAN+rVV10": {"zero-point_energy_above_the_free_gas's_eV": 0.01, "gas's_wavenumbers_per_cm": [40, 80, 100], "nearest_contacts_Å": "Ar···O 3.16, Ar···O 3.18, Ar···O 3.29, Ar···O 3.30, Ar···O 3.33, Ar···O 3.38", "gas's_Bader_charge": 0.0, "from_its_centre_to_the_untouched_film's_nearest_atom_Å": 3.12, "film's_largest_move_Å": "O 0.05", "film's_strain_energy_eV": 0.0, "film's_bonds_changed": "none", "film's_atoms_within_4_Å_of_that_centre": "O 2.97 0.25 -1.06; O -1.46 2.68 0.89; O 2.91 -1.00 1.16; O 0.31 -3.29 0.07; O -2.38 -0.78 -2.19; O -2.05 -2.49 0.99; O -2.71 -0.13 2.05; O -2.87 1.55 -1.05; O 1.65 2.37 -2.02; O -0.66 -1.69 3.03; Si -2.12 -1.62 2.36; Si 3.36 -1.16 -0.38; Si -2.06 2.87 -0.61; O -0.80 3.16 -1.56; O 2.54 -2.39 -1.01; Si -1.29 -3.50 -0.02; Si 3.01 1.51 -2.07; Si -3.53 0.29 -1.82; O 1.37 2.33 2.94"}}, "cell 5": {"energy_above_the_free_gas_eV": {"r²SCAN+rVV10": -0.27, "rev-vdW-DF2": -0.22, "PBE0-D3(BJ)": -0.23, "r²SCAN": -0.07}, "r²SCAN+rVV10": {"zero-point_energy_above_the_free_gas's_eV": 0.01, "gas's_wavenumbers_per_cm": [30, 40, 90], "nearest_contacts_Å": "Ar···O 3.24, Ar···O 3.29, Ar···O 3.37, Ar···O 3.39, Ar···O 3.49, Ar···O 3.50", "gas's_Bader_charge": 0.0, "from_its_centre_to_the_untouched_film's_nearest_atom_Å": 3.22, "film's_largest_move_Å": "O 0.02", "film's_strain_energy_eV": 0.0, "film's_bonds_changed": "none", "film's_atoms_within_4_Å_of_that_centre": "O -1.66 -2.77 0.19; O 0.63 3.08 0.98; O -0.48 -2.10 -2.60; O 3.25 -0.60 0.78; O 2.78 2.08 -0.29; O 2.33 1.45 2.17; O -2.55 -0.43 -2.38; O -3.47 -0.82 0.01; Si 2.18 2.65 1.08; O -0.28 0.38 -3.59; Si -1.27 -0.86 -3.29; O -1.53 0.12 3.45; Si -3.07 -2.22 0.73; O 2.98 -2.21 -1.42"}}}, "run_times": ["r²SCAN+rVV10 relaxation and vibrations of the free gas, in VASP (1 atoms): 98 s on 16 vCPUs (Intel Xeon).", "single points in r²SCAN+rVV10, then rev-vdW-DF2, then r²SCAN, then PBE0-D3(BJ), in VASP, 16 runs (1 to 109 atoms): 177 to 1,744 s each on 16 vCPUs (AMD EPYC, Intel Xeon).", "r²SCAN+rVV10 relaxation of the film alone, in VASP, 8 runs (108 atoms): 200 to 609 s each on 16 vCPUs (AMD EPYC, Intel Xeon).", "the search for sites and paths with the learned potential PET-MAD-S 1.6, 5 runs (109 atoms): 767 to 1,750 s each on 16 vCPUs (AMD EPYC).", "r²SCAN+rVV10 relaxation of the gas at a site, in VASP, 16 runs (109 atoms): 147 to 259 s each on 16 vCPUs (AMD EPYC, Intel Xeon).", "r²SCAN+rVV10 search for the saddle at a top, in VASP, 6 runs (109 atoms): 401 to 681 s each on 16 vCPUs (AMD EPYC, Intel Xeon).", "r²SCAN+rVV10 relaxations from both sides of the highest top, in VASP, 5 runs (109 atoms): 973 to 1,774 s each on 16 vCPUs (AMD EPYC, Intel Xeon).", "single points in r²SCAN+rVV10, in VASP, 10 runs (108 atoms): 211 to 321 s each on 16 vCPUs (AMD EPYC, Intel Xeon).", "r²SCAN+rVV10 vibrations of the gas in the held film, in VASP, 10 runs (109 atoms): 376 to 552 s each on 16 vCPUs (AMD EPYC, Intel Xeon)."]}